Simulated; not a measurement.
{"material": "amorphous Sr₀.₇Hf₀.₃O₁.₃ on monolayer MoS₂", "family": "amorphous insulators on monolayer channels", "design": {"channel": "MoS2", "host": "Sr", "guest": "Hf", "share": 0.3, "nitrogen": 0}, "what": "one cell of amorphous Sr₀.₇Hf₀.₃O₁.₃", "formula": "Hf13Sr30O56", "method": "Quenched from the melt with the learned potential PET-MAD, which also gave the vibrations, and relaxed with its cell in r²SCAN (our DFT code). The gap with vibrations is from one snapshot, so its difference from the gap at rest is noisy. A gap is at Γ. It passes over one filled level for every 20 anions, and up to as many empty ones that are spread over fewer than ten atoms. Our DFT code is version 0.2.0, and VASP is version 6.6.1, in our patched build r10. PET-MAD gives forces in two ways, as the gradient of its energy and by a quicker direct prediction, which needn't agree with it. This cell was quenched with the gradient, and the glasses in the method's own check against measurements with the direct forces. The optical permittivity is from r²SCAN in VASP.", "check_against_measurements": {"summary": "This method failed its check, against 20 barriers for holes by photoemission on MoS₂ and WS₂ of one or more layers. A change of insulator was 1.31 eV off (root mean square), where 0.5 was allowed and predicting no change gives 1.28. The values were 1.0 eV off, and the worst, one each of TiO₂ and ZnO, 2.5 eV. Three changes of channel on silica were 0.95 eV off, against 0.57. Six conduction edges by internal photoemission were from 0.4 eV too low to 1.4 eV too high. These figures are from before hydrogen was tethered to the anions in the melt. The channel's gap, which the barrier for electrons subtracts, is unchecked, as are the density, the permittivity and the bonds.", "properties": {}}, "caveats": ["By our own rule, a cell is partly crystallised if its cations' strongest Bragg peak is over half a perfect crystal's. Glassy ones have 0.15 to 0.4 of it, and some lie between.", "The hybrid's gaps of these glasses can miss those of real films by about 2 eV either way. Silica's is 9.9 eV against a measured 8.9 (Afanas'ev and Stesmans, 2000)."], "quench_ps": 13.8, "partly_crystallised": false, "density_g_cm3": 5.656, "optical_permittivity_zz": 3.335, "gap_ev": {"r2scan": 2.986, "hse06": 3.945, "dielectric_dependent_pbe0": 5.099, "dielectric_dependent_pbe0_with_vibrations": 4.826}, "cations": {"Hf": {"anions_around": 5.308, "median_bond_angstrom": 2.052}, "Sr": {"anions_around": 5.9, "median_bond_angstrom": 2.552}}, "largest_force_left_ev_angstrom": 0.023, "structure_from_learned_potential": {"lattice_angstrom": [[12.024, 0.0, 0.0], [0.0, 12.024, 0.0], [0.0, 0.0, 12.024]], "sites_fractional": [["O", 0.0994, 0.9968, 0.2818], ["Sr", 0.932, 0.3492, 0.1987], ["O", 0.8618, 0.5242, 0.1611], ["O", 0.5164, 0.5874, 0.5357], ["Sr", 0.2964, 0.181, 0.6409], ["Sr", 0.9665, 0.7387, 0.6903], ["O", 0.6737, 0.1103, 0.89], ["Sr", 0.7274, 0.1188, 0.6846], ["O", 0.3362, 0.7496, 0.5156], ["O", 0.7459, 0.3355, 0.6123], ["Hf", 0.6088, 0.103, 0.3317], ["O", 0.8117, 0.7846, 0.1044], ["Sr", 0.9338, 0.1032, 0.3547], ["O", 0.3356, 0.2556, 0.4412], ["O", 0.7657, 0.6851, 0.3231], ["Hf", 0.6614, 0.6485, 0.4554], ["Hf", 0.5196, 0.1549, 0.892], ["Sr", 0.7468, 0.138, 0.0761], ["O", 0.7477, 0.0193, 0.2983], ["Sr", 0.445, 0.6652, 0.1245], ["O", 0.8032, 0.8103, 0.8135], ["O", 0.8415, 0.9208, 0.6104], ["Sr", 0.0284, 0.0296, 0.6448], ["Hf", 0.899, 0.6766, 0.1969], ["O", 0.2822, 0.6695, 0.2896], ["O", 0.2552, 0.1506, 0.1898], ["O", 0.2647, 0.5412, 0.8266], ["O", 0.0305, 0.6798, 0.0943], ["O", 0.4624, 0.2066, 0.7515], ["Sr", 0.8784, 0.8236, 0.4431], ["Sr", 0.2573, 0.0746, 0.3854], ["O", 0.6011, 0.7168, 0.7612], ["Hf", 0.199, 0.3506, 0.4269], ["O", 0.0023, 0.7209, 0.319], ["O", 0.6532, 0.1547, 0.4879], ["O", 0.6815, 0.4754, 0.4324], ["Sr", 0.5046, 0.8746, 0.8564], ["O", 0.5458, 0.8236, 0.0657], ["O", 0.7633, 0.5083, 0.8872], ["Sr", 0.9484, 0.8337, 0.9572], ["Sr", 0.1985, 0.7213, 0.8794], ["Hf", 0.6415, 0.4216, 0.9594], ["Hf", 0.3942, 0.6358, 0.4099], ["O", 0.1676, 0.6565, 0.6504], ["O", 0.1555, 0.1424, 0.7605], ["O", 0.1472, 0.3663, 0.2672], ["Sr", 0.6811, 0.4826, 0.2294], ["O", 0.2978, 0.389, 0.6571], ["Sr", 0.1898, 0.5606, 0.1319], ["Sr", 0.1321, 0.6454, 0.4476], ["O", 0.587, 0.5356, 0.0605], ["O", 0.7808, 0.6712, 0.5818], ["O", 0.2776, 0.9839, 0.5711], ["O", 0.1161, 0.881, 0.757], ["O", 0.108, 0.213, 0.4713], ["O", 0.64, 0.8106, 0.4934], ["O", 0.8634, 0.2881, 0.3874], ["Sr", 0.2231, 0.0101, 0.8787], ["Hf", 0.1928, 0.3008, 0.1133], ["O", 0.5348, 0.6584, 0.318], ["O", 0.6049, 0.2821, 0.3177], ["O", 0.4776, 0.0029, 0.3485], ["Hf", 0.7173, 0.3116, 0.4535], ["O", 0.3411, 0.8166, 0.7544], ["O", 0.5463, 0.4599, 0.818], ["Sr", 0.1509, 0.8085, 0.2004], ["O", 0.9152, 0.1724, 0.7102], ["Hf", 0.172, 0.4936, 0.6939], ["Sr", 0.461, 0.2807, 0.1761], ["O", 0.0087, 0.677, 0.862], ["Sr", 0.0269, 0.2452, 0.8582], ["O", 0.518, 0.2915, 0.9829], ["O", 0.1082, 0.4552, 0.5254], ["Sr", 0.4278, 0.9772, 0.1331], ["Sr", 0.4255, 0.6342, 0.7119], ["O", 0.0773, 0.8312, 0.5312], ["Sr", 0.6959, 0.6987, 0.9468], ["O", 0.0396, 0.4225, 0.7606], ["Sr", 0.3715, 0.3807, 0.8618], ["O", 0.3227, 0.4873, 0.4266], ["O", 0.107, 0.9402, 0.0395], ["O", 0.2784, 0.73, 0.0588], ["O", 0.955, 0.1464, 0.1553], ["O", 0.7382, 0.3355, 0.073], ["Sr", 0.6984, 0.5149, 0.6989], ["Hf", 0.1019, 0.0718, 0.1332], ["Sr", 0.4606, 0.3838, 0.5349], ["Hf", 0.7116, 0.8242, 0.6729], ["O", 0.0697, 0.3899, 0.0503], ["Hf", 0.2204, 0.836, 0.627], ["Sr", 0.9543, 0.5174, 0.9432], ["O", 0.152, 0.1765, 0.0041], ["O", 0.416, 0.0374, 0.9442], ["O", 0.3171, 0.3947, 0.0784], ["Sr", 0.9579, 0.3243, 0.5907], ["Sr", 0.4773, 0.9173, 0.5376], ["O", 0.5673, 0.1111, 0.1633], ["Sr", 0.661, 0.8366, 0.2338], ["O", 0.6024, 0.9467, 0.6949]]}, "structure_after_r2scan": {"lattice_angstrom": [[12.059, -0.581, 0.254], [-0.581, 12.147, -0.002], [0.254, -0.002, 11.747]], "sites_fractional": [["O", 0.066, 0.9839, 0.2994], ["Sr", 0.9426, 0.3617, 0.2451], ["O", 0.8758, 0.5217, 0.1588], ["O", 0.5422, 0.5815, 0.5296], ["Sr", 0.2743, 0.1744, 0.6567], ["Sr", 0.9715, 0.7086, 0.6856], ["O", 0.6256, 0.1081, 0.8939], ["Sr", 0.6926, 0.1413, 0.6957], ["O", 0.3604, 0.7426, 0.5239], ["O", 0.6526, 0.3234, 0.6017], ["Hf", 0.5797, 0.1086, 0.3], ["O", 0.8381, 0.7759, 0.0885], ["Sr", 0.8485, 0.0798, 0.3782], ["O", 0.3496, 0.267, 0.4255], ["O", 0.8079, 0.7077, 0.3132], ["Hf", 0.6908, 0.6518, 0.435], ["Hf", 0.4839, 0.1477, 0.9551], ["Sr", 0.7394, 0.1538, 0.0604], ["O", 0.7031, 0.0302, 0.238], ["Sr", 0.4564, 0.6423, 0.1068], ["O", 0.8452, 0.8552, 0.7595], ["O", 0.8471, 0.9447, 0.5328], ["Sr", 0.9809, 0.0074, 0.6806], ["Hf", 0.924, 0.6751, 0.18], ["O", 0.3234, 0.6741, 0.2895], ["O", 0.215, 0.1765, 0.2246], ["O", 0.272, 0.5404, 0.8328], ["O", 0.0596, 0.6996, 0.0713], ["O", 0.3867, 0.1801, 0.8277], ["Sr", 0.956, 0.8282, 0.4175], ["Sr", 0.2392, 0.0738, 0.4025], ["O", 0.6268, 0.7312, 0.7466], ["Hf", 0.2127, 0.3551, 0.4437], ["O", 0.0463, 0.6879, 0.2984], ["O", 0.6566, 0.1356, 0.4509], ["O", 0.7175, 0.4777, 0.4151], ["Sr", 0.5262, 0.8894, 0.8531], ["O", 0.5716, 0.8107, 0.0497], ["O", 0.7581, 0.4953, 0.845], ["Sr", 0.9707, 0.8425, 0.9399], ["Sr", 0.2027, 0.7117, 0.894], ["Hf", 0.6296, 0.4223, 0.9359], ["Hf", 0.4272, 0.6397, 0.4106], ["O", 0.1691, 0.6504, 0.6682], ["O", 0.1196, 0.1283, 0.7702], ["O", 0.1454, 0.3846, 0.2913], ["Sr", 0.6833, 0.4753, 0.2054], ["O", 0.2848, 0.3777, 0.6561], ["Sr", 0.1855, 0.5756, 0.1585], ["Sr", 0.1667, 0.64, 0.4523], ["O", 0.6108, 0.5467, 0.0357], ["O", 0.797, 0.6861, 0.5648], ["O", 0.2969, 0.9831, 0.5853], ["O", 0.1248, 0.8657, 0.7753], ["O", 0.1272, 0.2157, 0.5024], ["O", 0.6359, 0.7997, 0.4743], ["O", 0.8601, 0.2793, 0.4256], ["Sr", 0.2246, 0.0283, 0.893], ["Hf", 0.1803, 0.3182, 0.1278], ["O", 0.5669, 0.6405, 0.2981], ["O", 0.6064, 0.2871, 0.3017], ["O", 0.4479, 0.0059, 0.3383], ["Hf", 0.7035, 0.3098, 0.4441], ["O", 0.3543, 0.81, 0.7613], ["O", 0.5303, 0.4584, 0.7989], ["Sr", 0.1687, 0.827, 0.1869], ["O", 0.8828, 0.1686, 0.7359], ["Hf", 0.1752, 0.4881, 0.7037], ["Sr", 0.4246, 0.2907, 0.2108], ["O", 0.9417, 0.6645, 0.8708], ["Sr", 0.0154, 0.2363, 0.8814], ["O", 0.4971, 0.3109, 0.0017], ["O", 0.1129, 0.4542, 0.5367], ["Sr", 0.4335, 0.9128, 0.138], ["Sr", 0.4407, 0.6429, 0.7106], ["O", 0.1063, 0.8145, 0.5334], ["Sr", 0.7328, 0.6951, 0.9149], ["O", 0.0414, 0.4103, 0.7772], ["Sr", 0.3562, 0.3749, 0.8774], ["O", 0.3356, 0.4977, 0.439], ["O", 0.1015, 0.959, 0.0556], ["O", 0.3045, 0.7482, 0.0641], ["O", 0.9423, 0.16, 0.1715], ["O", 0.7383, 0.3461, 0.0353], ["Sr", 0.6891, 0.5185, 0.6696], ["Hf", 0.0807, 0.0827, 0.1601], ["Sr", 0.4623, 0.3895, 0.5548], ["Hf", 0.729, 0.8389, 0.6362], ["O", 0.0635, 0.3997, 0.0704], ["Hf", 0.235, 0.8344, 0.6453], ["Sr", 0.927, 0.4879, 0.945], ["O", 0.1525, 0.191, 0.0189], ["O", 0.3991, 0.0007, 0.975], ["O", 0.3123, 0.4193, 0.0986], ["Sr", 0.9725, 0.3002, 0.6016], ["Sr", 0.4881, 0.9235, 0.5251], ["O", 0.5252, 0.13, 0.1361], ["Sr", 0.6897, 0.826, 0.2096], ["O", 0.6227, 0.9519, 0.6719]]}, "run_times": ["r²SCAN and HSE06 on the channel in our DFT code, 2 runs (3 to 12 atoms): 8 to 30 s each on 16 vCPUs (AMD EPYC, Intel Xeon).", "melt and quench of the film with PET-MAD, 16 runs (120 atoms): 1,386 to 1,909 s each on 4 vCPUs (AMD EPYC).", "relaxation of the sheet on the film with PET-MAD and D3, 16 runs (156 atoms): 379 to 689 s each on 4 vCPUs (AMD EPYC).", "r²SCAN+rVV10 relaxation of the stack in our DFT code, 16 runs (156 atoms): 99 to 565 s each on 16 vCPUs (AMD EPYC, Intel Xeon).", "melt, quench and vibrations of the glass with PET-MAD, on its energy's gradient, 6 runs (99 atoms): 1,680 to 2,573 s each on 4 vCPUs (Intel Xeon).", "r²SCAN relaxation of the glass in our DFT code, 6 runs (99 atoms): 107 to 550 s each on 16 vCPUs (AMD EPYC).", "levels of the glass in our DFT code, once with HSE06 and twice with dielectric-dependent PBE0, 6 runs (99 atoms): 433 to 685 s each on 16 vCPUs (AMD EPYC, Intel Xeon)."]}